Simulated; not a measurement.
{"formula": "La2MoO6", "space_group": "I4_1/acd", "property": "point defect", "of": {"defect": "interstitial H"}, "method": {"name": "DD-RSH-CAM supercell at one k-point, with the atoms held where r²SCAN left them after a search in PBEsol, and corrected for its size", "program": "VASP 6.6.1, with our DFT code for the band gap and the permittivities, and pydefect 0.10.1 for the correction", "known_error": "This sort of defect wasn't checked systematically, but donors' levels deeper than 0.1 eV were 0.4 eV from measured ones on average, and anion vacancies' 0.2 eV."}, "notes": ["Charges from +1 to −1 were calculated, in a supercell of 144 atoms whose images lie 11.6 Å apart. There, at one mean-value k-point, away from Γ, VASP relaxed eleven defect structures with PBEsol, and then, with r²SCAN, the best at each charge that the defect held. A relaxation stops, often at its first step in the second functional, once it is predicted to gain under 4 meV more in the first or 8 meV in the second, and that gain is counted. One that runs out of steps may have up to 50 meV left. The size correction (after Kumagai and Oba) uses a static permittivity of 13.6 to 15.5 by axis.", "VASP then ran DD-RSH-CAM on four of the defect's structures and on the perfect cell, with the atoms held. Those are the states that were stable in r²SCAN or might become so, and the hybrid hasn't tested any other charge. The valence-band top is the perfect cell's highest level, moved by r²SCAN's step from its k-point to the true top, and the gap of 5.1 eV is DD-RSH-CAM's by our DFT code. DD-RSH-CAM's share of exact exchange falls from 100% at short range to 24% at long range, which is the inverse of the crystal's electronic permittivity, and is half way between at 0.3 Å. Where a band edge is made of d levels whose shell isn't full, DD-RSH-CAM's gap can be far too wide: by 1 to 3 eV in the monoxides from MnO to NiO (Liu et al., 2020, J. Phys.: Condens. Matter 32, 015502). In our tests it is 0.7 eV too wide in TiO₂, whose shell is empty, and in LiCoO₂, whose cobalt has no moment, it is 6.5 eV where HSE06 gives 4.2.", "Only its likeliest places were calculated, so a lower one may have been missed. Only the nearest neighbours are listed, so longer bonds may be left out.", "The remaining notes are on the crystal's structure and ground state.", "In a wide-gap oxide of Ti, V, Nb, Ta, Mo or W, the gap in r²SCAN is typically 0 to 15% below the measured edge of absorption, by our tests."], "caution": "Some of these results are doubtful; see the notes after them.", "values": {"host_band_gap_eV": 5.14, "stable_charges": [1, 0, -1], "transition_levels": [{"charges": "+1/0", "above_valence_band_eV": 4.03, "below_conduction_band_eV": 1.12}, {"charges": "0/-1", "above_valence_band_eV": 4.65, "below_conduction_band_eV": 0.49}]}, "structure": {"origin_choice": 2, "cell": {"a": 5.8, "c": 32.116}, "sites": [["La", "16d", 0, 0.25, 0.0385], ["Mo", "8a", 0, 0.25, 0.375], ["O", "16e", 0.2439, 0, 0.25], ["O", "32g", 0.1667, 0.0816, 0.8398]], "relaxed_in": "r²SCAN", "starting_structure": "a calculated one from the Materials Project"}, "ground_state": {"method": "r²SCAN", "program": "our DFT code", "energy_above_hull_meV_per_atom": 0, "magnetic_order": "none"}, "notes_on_the_results": {"notes": ["As the Fermi level rises through the gap, the defect's charge goes from +1 to 0, then −1. (+1/0) lies 4.03 eV above the valence-band top and 1.12 eV below the conduction-band bottom. (0/−1) lies 4.65 eV above the valence-band top and 0.49 eV below the conduction-band bottom.", "Counting from the valence-band top, the study from r²SCAN's energies, in HSE06's gap of 4.0 eV, has (+1/0) at 2.99 eV; (0/−1) unsettled at 3.71 eV. That puts (+1/0) 1.01 eV below HSE06's conduction-band bottom. That study's energy at a charge of 0 isn't plain r²SCAN's, whose self-interaction tends to spread a carrier. The trapped electron's energy is taken from its orbital, as calculated in the same structure without that carrier.", "At a charge of +1, it has 1 O at 1.04 Å. At a charge of 0, with one unpaired electron and 86% of the atoms' spin on one Mo, it has 1 O at 1.03 Å. At a charge of −1, it has 1 Mo at 1.74 Å.", "At a charge of −1, DD-RSH-CAM leaves a force of 1.1 eV/Å, net of any in the perfect cell, on an atom, so that state might gain up to some tenths of an eV by relaxing. With self-interaction taken out, the study in r²SCAN traps an electron 1.01 eV from the conduction-band bottom, at a charge of 0. Methods can differ by half an eV or more on such a carrier, even on one structure.", "In the study in r²SCAN, the last electron at a charge of −1 is bound hardly more deeply, if at all, than one that traps itself in the perfect crystal, which gains 0.80 eV with its self-interaction avoided. So it may belong or pass to the host, and that charge may not be stable."]}, "run_times": {"this_property": ["Our DFT code, r²SCAN DFPT permittivity and Born charges with their ground state (36 atoms, 25 k-points, further k-points of its own for the field's response): 27 s on 16 vCPUs (AMD EPYC).", "Our DFT code, RPA@r²SCAN dielectric matrix at one q-point with its ground state (36 atoms, 9 k-points, 2,254 empty bands, 100 eV screening cutoff): 6.6 min on 16 vCPUs (AMD EPYC).", "Our DFT code, DD-RSH-CAM single point (36 atoms, 25 k-points): 3.4 min on 16 vCPUs (AMD EPYC).", "Our DFT code, DD-RSH-CAM's screened stand-in single point with band energies (36 atoms, 25 k-points, bands at 3 k-points): 6.5 min on 16 vCPUs (AMD EPYC).", "Our DFT code, r²SCAN single point (36 atoms, 25 k-points): 23 s on 4 vCPUs (AMD EPYC).", "Our DFT code, HSE06 single point with band energies (36 atoms, 25 k-points, bands at 3 k-points): 5.9 min on 16 vCPUs (AMD EPYC).", "Our DFT code, r²SCAN single point with band energies (36 atoms, 49 k-points, bands at 4 k-points): 15 s on 16 vCPUs (AMD EPYC).", "Our DFT code, r²SCAN DFPT Γ-point phonons, permittivity and Born charges with their ground state (36 atoms, 25 k-points, further k-points of its own for the field's response): 2.3 min on 16 vCPUs (AMD EPYC).", "pydefect, finite-size charge corrections, 20 runs: 2 to 4 s each on 4 vCPUs, summing to 61 s.", "Its runs, timed or not, include those on the perfect crystal, and the semilocal search for the defect's structures."]}}